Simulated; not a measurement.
{"formula": "Al3O3N", "space_group": "R-3m", "property": "point defect", "of": {"defect": "S on N's site"}, "method": {"name": "HSE06 supercell at one k-point, with the atoms held where r²SCAN left them after a search in PBEsol, and corrected for its size", "program": "VASP 6.6.1, with our DFT code for the band gap and the permittivities, and pydefect 0.10.1 for the correction"}, "notes": ["Charges from +1 to −1 were calculated, in a supercell of 84 atoms whose images lie 9.8 Å apart. There, at one mean-value k-point, away from Γ, VASP relaxed eleven defect structures with PBEsol, and then, with r²SCAN, the best at each charge that the defect held. A relaxation stops, often at its first step in the second functional, once it is predicted to gain under 4 meV more in the first or 8 meV in the second, and that gain is counted. One that runs out of steps may have up to 50 meV left. The size correction (after Kumagai and Oba) uses a static permittivity of 9.6 to 10.2 by axis.", "Only the nearest neighbours are listed, so longer bonds may be left out.", "The remaining notes are on the crystal's structure and ground state.", "The gap in r²SCAN is typically 20 to 30% too narrow, by our tests."], "caution": "Some of these results are doubtful; see the notes after them.", "structure": {"cell": {"a": 5.617, "c": 13.954}, "sites": [["Al", "3a", 0, 0, 0], ["Al", "6c", 0, 0, 0.3675], ["Al", "9d", 0.5, 0, 0.5], ["O", "18h", 0.1579, 0.8421, 0.0826], ["N", "6c", 0, 0, 0.2376]], "relaxed_in": "r²SCAN", "starting_structure": "a calculated one from the Materials Project"}, "values": {"host_band_gap_eV": 5.85, "stable_charges": null, "transition_levels": [{"charges": "+1/-1", "above_valence_band_eV": null, "below_conduction_band_eV": null}]}, "ground_state": {"method": "r²SCAN", "program": "our DFT code", "energy_above_hull_meV_per_atom": 57, "magnetic_order": "none"}, "notes_on_the_results": {"notes": ["VASP then ran HSE06 on two of the defect's structures and on the perfect cell, with the atoms held. Those are the states that were stable in r²SCAN or might become so, and the hybrid hasn't tested any other charge. The valence-band top is the perfect cell's highest level, moved by r²SCAN's step from its k-point to the true top, and the gap of 5.9 eV is HSE06's by our DFT code.", "As the Fermi level rises through the gap, the defect's charge seems to go from +1 to −1. (+1/−1) isn't settled: at a charge of 0, the search for a trapped electron found only one that has at most a quarter of its orbital on any one atom, and whose depth this method can't give. Such a carrier can still be a small polaron that one atom shares with its neighbours. By r²SCAN or r²SCAN+rVV10, with the self-interaction taken out, most that we examined had over two thirds of their orbital on seven atoms. Whatever that state's energy, the charges +1 and −1 cross 4.73 eV above the valence-band top and 1.12 eV below the conduction-band bottom, so the donor level is at least that deep. The charge of −1 may not be stable at all, since the state at a charge of 0 may lie lower.", "Counting from the valence-band top, the study from r²SCAN's energies, in the same gap, has (+1/−1) unsettled at 4.89 eV. Not all of that study's levels are settled.", "At a charge of +1, it has 4 Al at 2.11 to 2.19 Å, where N had 4 Al at 1.81 to 1.90 Å. At a charge of −1, it has 4 Al at 2.21 to 2.33 Å, where N had 4 Al at 1.81 to 1.90 Å, and lies 0.3 Å off the site, and one Al atom has moved 0.8 Å away from the defect's site.", "HSE06 often makes so wide a gap too narrow, by a few tenths of an eV or, in the widest, by over 2 eV, so levels may lie further from one edge or both than is given, and one just inside the true gap may be missed.", "Another form of this crystal is 4 meV per atom lower, so this one may be unstable to a distortion that this supercell can't hold."], "on_the_method": {"known_error": "Twenty donors' levels were 0.13 eV from measured ones on average, but the eight deeper than 0.1 eV were 0.3 off and the worst 1.2."}}, "run_times": {"this_property": ["Our DFT code, r²SCAN single point (14 atoms, 4×4×4 k-mesh): 5 s on 4 vCPUs (AMD EPYC).", "Our DFT code, HSE06 single point (14 atoms, 50 k-points): 9 s on 16 vCPUs (AMD EPYC).", "Our DFT code, r²SCAN single point with band energies (14 atoms, 5×5×5 k-mesh, bands at 4 k-points): 9 s on 4 vCPUs (AMD EPYC).", "Our DFT code, r²SCAN DFPT Γ-point phonons, permittivity and Born charges with their ground state (14 atoms, 4×4×4 k-mesh, further k-points of its own for the field's response): 13 s on 16 vCPUs (AMD EPYC).", "pydefect, finite-size charge corrections, 16 runs: 2 to 8 s each on 4 vCPUs, summing to 75 s.", "Its runs, timed or not, include those on the perfect crystal, and the semilocal search for the defect's structures."]}}